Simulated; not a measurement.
{"formula": "K3VO4", "space_group": "I-42m", "property": "Bader charges", "method": {"name": "r²SCAN, with Bader's analysis of the density", "program": "our DFT code", "known_error": "In our tests on over 100 crystals, our DFT code's and VASP's mean charges of an element differed by 0.01 e in the median, and by about 0.3 e at most, in perchlorates, where our DFT code's match a calculation with all the electrons."}, "notes": ["A Bader charge is not an oxidation state: in a salt it's usually smaller, and in an alloy it also counts how the atoms share the space.", "Our own script averages the atoms' charges, and gives any maximum of the density on a bond between two like atoms of a non-metal or metalloid to those atoms.", "The remaining notes are on the crystal's structure and ground state.", "In a chromate or an alkali metal's vanadate, the gap in r²SCAN can be too wide, as four were by 15 to 23% in our tests."], "caution": "The crystal's structure or ground state is in some doubt; see the notes after the results.", "values": {"mean_charges_e": {"K": 0.85, "V": 2.23, "O": -1.2}, "mean_basin_volumes_Å3": {"K": 22.2, "V": 7.9, "O": 20.8}}, "structure": {"cell": {"a": 5.596, "c": 10.262}, "sites": [["K", "2a", 0, 0, 0], ["K", "4d", 0, 0.5, 0.25], ["V", "2b", 0, 0, 0.5], ["O", "8i", 0.1787, 0.1787, 0.4045]], "relaxed_in": "r²SCAN", "starting_structure": "a calculated one from the Materials Project"}, "ground_state": {"method": "r²SCAN", "program": "our DFT code", "energy_above_hull_meV_per_atom": 71, "magnetic_order": "none"}, "notes_on_the_results": {"notes": ["The remaining notes are on the crystal's structure and ground state.", "The crystal's relaxation moved far from the starting structure.", "The crystal lies 71 meV per atom above another structure of this formula, one built by analogy with a form of K₃PO₄, in space group Pnma.", "Another structure of this formula, one from the Materials Project in space group P2_13, lies 55 meV per atom below the crystal."]}, "run_times": {"this_property": ["Our DFT code, r²SCAN single point with Bader charges (8 atoms, 245 k-points): 10 s on 4 vCPUs (AMD EPYC)."]}}